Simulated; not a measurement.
{"formula": "Pb2ZrTiO6", "space_group": "P4mm", "property": "point defect", "of": {"defect": "Co on Zr's site"}, "method": {"name": "HSE06 supercell at one k-point, with the atoms held where r²SCAN left them after a search in PBEsol, and corrected for its size", "program": "VASP 6.6.1, with our DFT code for the band gap and the permittivities, and pydefect 0.10.1 for the correction", "known_error": "Twelve levels of V to Ni in five semiconductors, none an oxide or halide, lay 0.2 eV too near the valence band on average and up to 0.75."}, "notes": ["Charges from +3 to −3 were calculated, in a supercell of 80 atoms whose images lie 11.3 Å apart. There, at one mean-value k-point, away from Γ, VASP relaxed 36 defect structures with PBEsol, and then, with r²SCAN, the best at each charge that the defect held. A relaxation stops, often at its first step in the second functional, once it is predicted to gain under 4 meV more in the first or 8 meV in the second, and that gain is counted. One that runs out of steps may have up to 50 meV left. The size correction (after Kumagai and Oba) uses a static permittivity of 20 to 161 by axis.", "In such a compound of Pb and Ti, HSE06's gap may be too wide as well as too narrow, and the levels' depths err with it.", "The remaining notes are on the crystal's structure and ground state.", "The gap in r²SCAN is typically 20 to 30% too narrow, by our tests.", "With spin–orbit coupling a gap in r²SCAN is usually too narrow, so it needn't be nearer the real one than the gap without."], "caution": "Some of these results are doubtful; see the notes after them.", "values": {"host_band_gap_eV": 3.47, "stable_charges": null, "transition_levels": [{"charges": "+3/-1", "above_valence_band_eV": null, "below_conduction_band_eV": null}, {"charges": "-1/-2", "above_valence_band_eV": 1.25, "below_conduction_band_eV": 2.22}]}, "structure": {"cell": {"a": 5.646, "c": 4.324}, "sites": [["Pb", "2c", 0.5, 0, 0], ["Zr", "1a", 0, 0, 0.4384], ["Ti", "1b", 0.5, 0.5, 0.4486], ["O", "1a", 0, 0, 0.8948], ["O", "1b", 0.5, 0.5, 0.8516], ["O", "4d", 0.2584, 0.2584, 0.3537]], "relaxed_in": "r²SCAN", "starting_structure": "a calculated one from the Materials Project"}, "ground_state": {"method": "r²SCAN", "program": "our DFT code", "energy_above_hull_meV_per_atom": 21, "magnetic_order": "none"}, "notes_on_the_results": {"notes": ["VASP then ran HSE06 on seven of the defect's structures and on the perfect cell, with the atoms held. Those are the states that were stable in r²SCAN or might become so, and the hybrid hasn't tested any other charge. The valence-band top is the perfect cell's highest level, moved by r²SCAN's step from its k-point to the true top, and the gap of 3.5 eV is HSE06's by our DFT code. These values leave out spin–orbit coupling, which narrows the ground state's gap by 0.18 eV.", "As the Fermi level rises through the gap, the defect's charge seems to go from +3 to −1, then −2. (+3/−1) isn't settled: at a charge of 0, a further hole may well be held like the one before it, but this method can't show by how much. The charge of +3 may not be stable at all, since the state at a charge of 0 may lie lower. (−1/−2) lies 1.25 eV above the valence-band top and 2.22 eV below the conduction-band bottom.", "Counting from the valence-band top, the study from r²SCAN's energies, in the same gap, has (+1/−1) at 0.49 eV; (−1/−2) at 1.72 eV; (−2/−3) at 3.17 eV.", "At a charge of −1, with four unpaired electrons and 79% of the atoms' spin on one Co, it has 5 O at 1.75 to 2.08 Å, where Zr had 6 O at 1.97 to 2.35 Å (of which 1 O is now 2.63 Å away). At a charge of −2, with three unpaired electrons and 92% of the atoms' spin on one Co, it has 6 O at 1.96 to 2.52 Å, where Zr had 6 O at 1.97 to 2.35 Å. At a charge of +3, it has 6 O at 1.82 to 1.93 Å, where Zr had 6 O at 1.97 to 2.35 Å, and lies 0.5 Å off the site, and one O atom has moved 1.3 Å off its site.", "At a charge of +1, HSE06 leaves a force of 1.0 eV/Å, net of any in the perfect cell, on an atom of a localised state that misses being stable by 0.30 eV, so that state might gain up to some tenths of an eV by relaxing. At a charge of +3 a carrier has a wide orbital, which in so small a cell gains up to 0.12 eV too much by exchange with itself, so it may be bound that much less.", "At a charge of −3 at least one starting structure didn't settle, or rearranged the whole cell, and is left out. Where Co has a partly filled d or f shell, its levels are less sure, since its structures and spins are r²SCAN's, and a hybrid too can misplace such a shell.", "These further numbers aren't settled. By HSE06's own states, at +3, +2, +1, 0, −1, −2 and −3, (0/−1) lies 0.18 eV inside the valence band, and (+3/−1) lies 0.00 eV above the valence-band top. The energy of so spread a hole depends on the cell. At its one k-point, the perfect crystal's highest filled level lies 0.29 eV below the valence-band top, and the hole gains up to 0.12 eV by exchange with itself.", "No charge more positive than +3 was calculated, though it may reach one, so a level may be missing. Only the nearest neighbours are listed, so longer bonds may be left out."]}, "run_times": {"this_property": ["Our DFT code, r²SCAN single point (10 atoms, 72 k-points): 4 s on 4 vCPUs (AMD EPYC 9R45).", "Our DFT code, HSE06 single point with band energies (10 atoms, 64 k-points, bands at 2 k-points): 24 s on 16 vCPUs (Intel Xeon 6975P-C).", "Our DFT code, r²SCAN single point with band energies (10 atoms, 175 k-points, bands at 4 k-points): 6 s on 4 vCPUs (AMD EPYC).", "Our DFT code, r²SCAN DFPT Γ-point phonons, permittivity and Born charges with their ground state (10 atoms, 72 k-points, further k-points of its own for the field's response): 61 s on 4 vCPUs (Intel Xeon 6975P-C).", "Our DFT code, r²SCAN DFPT Γ-point phonons with their ground state (10 atoms, 250 k-points): 62 s on 4 vCPUs (Intel Xeon 6975P-C).", "pydefect, finite-size charge corrections, 45 runs: 2 to 4 s each on 4 vCPUs, summing to 2.0 min.", "Its runs, timed or not, include those on the perfect crystal, and the semilocal search for the defect's structures."]}}